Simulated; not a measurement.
{"formula": "Cu2MgSnSe4", "space_group": "I-4", "property": "surface energy and band edges", "of": {"face": "(0 0 1)", "terminations": ["Cu (out of CuSn), with 2 Se at 1.46 Å beneath it as cut", "Sn (out of CuSn), with 2 Se at 1.46 Å beneath it as cut"]}, "method": {"name": "r²SCAN on a slab, with HSE06 for the band edges that are marked so", "program": "dft", "known_error": "In our tests on ten faces, ionisation energies were on average 0.4 eV off in HSE06 and 0.8 in r²SCAN, and up to 1.1 and 1.7 too low (MgO), and seven faces' affinities 0.3 and 0.4 eV off on average, and up to 0.9 and 1.2; the surface energy is untested."}, "notes": ["The band edges given are the crystal's own.", "The surface stress is rough: in our test on one face of a metal, it went from 0.8 to 1.9 N/m with the mesh and the thickness.", "The cut shares one plane's atoms unevenly between the two sides, and a face that ends in a whole plane can have very different values.", "The cut breaks 6.0 Cu–Se (2.43 Å) and 6.0 Sn–Se (2.58 Å) bonds per nm², for the two new faces together.", "The slab's two sides differ, so its energy and stress are their means, and any pair of numbers is in the order of the terminations.", "The slab is bare and stoichiometric. A learned potential (PET-OMat) chose its cut and starting positions, from which r²SCAN relaxed it, with its middle held. A reconstruction may have been missed.", "The values leave out spin–orbit coupling.", "The remaining notes are on the crystal's structure and ground state.", "r²SCAN puts Cu's and Ag's filled d levels too high, so such a compound's gap is typically 0.6 to 1.1 eV too narrow, and can close."], "caution": "Some of these results are doubtful; see the notes after them.", "structure": {"cell": {"a": 5.754, "c": 11.597}, "sites": [["Cu", "2a", 0, 0, 0], ["Cu", "2c", 0, 0.5, 0.25], ["Mg", "2b", 0, 0, 0.5], ["Sn", "2d", 0, 0.5, 0.75], ["Se", "8g", 0.2267, 0.25, 0.1239]], "relaxed_in": "r²SCAN", "starting_structure": "a calculated one from the Open Quantum Materials Database", "slab": {"atoms": 32, "thickness_A": 23.2, "surface_cell": {"a": 5.75, "b": 5.75, "gamma": 90.0}}}, "values": {"mean_surface_energy_J_per_m2": 0.74, "ionisation_energy_eV": [6.24, 5.09], "electron_affinity_eV": [5.98, 4.82], "ionisation_energy_hse06_eV": [6.63, 5.47], "electron_affinity_hse06_eV": [5.65, 4.5], "work_function_eV": [6.23, 5.08], "mean_tensile_surface_stress_averaged_over_directions_N_per_m": 0.4, "outer_atoms_move_out_from_slab_middle_A": [{"Cu": -1.82}, {"Sn": -0.47}]}, "ground_state": {"method": "r²SCAN", "program": "dft", "energy_above_hull_meV_per_atom": 21, "magnetic_order": "none"}, "notes_on_the_results": {"notes": ["Relaxing forms new Cu–Cu bonds of 2.70 Å.", "It moves Cu atoms by up to 1.9 Å, so the values are of a face that has rearranged, and may no longer end as it was cut.", "The slab has no gap, because its faces have states of their own or charge passes between them. Moments or a larger reconstruction could open a gap and lower the energy.", "HSE06 was run on a mesh that is coarse for a slab with no gap, so its band edges are less sure.", "Another cut of this face, which the learned potential puts about as low or lower, wasn't calculated to the end or failed a check."]}, "run_times": {"this_property": ["The learned potential PET-OMat, first guess at the structure, which DFT may not use (8 atoms): 13 s on 4 vCPUs (AMD EPYC).", "The learned potential PET-OMat, screening and relaxations of candidate slabs, 5 runs (at most 128 atoms): from 62 s (1 face) to 6.1 min (14 faces) on 16 vCPUs, summing to 13 min.", "r²SCAN single point, 30 runs: from 27 s (16 atoms, 84 k-points) to 6.2 min (64 atoms, 40 k-points, cell with vacuum) on 16 vCPUs (AMD EPYC), summing to 63 min.", "r²SCAN single point, 6 runs: from 25 s (8 atoms, 144 k-points) to 68 s (24 atoms, 9 k-points, cell with vacuum) on 4 vCPUs (AMD EPYC), summing to 4.5 min.", "r²SCAN relaxation in a fixed cell, 6 runs (cell with vacuum): from 57 s (24 atoms, 16 k-points, 8 steps) to 3.7 min (40 atoms, 36 k-points, 5 steps) on 16 vCPUs (AMD EPYC), summing to 14 min.", "HSE06 single point with band energies, 2 runs (8 atoms, 75 k-points): 30 s (bands at 1 k-point) and 1.9 min (bands at 3 k-points) on 16 vCPUs.", "HSE06 single point, 3 runs: from 23 s (8 atoms, 75 k-points) to 37 min (24 atoms, 16 k-points, cell with vacuum) on 16 vCPUs (AMD EPYC), summing to 49 min.", "r²SCAN single point with band energies, 2 runs (8 atoms, bands at 1 k-point): 11 s (75 k-points) and 15 s (5×5×5 k-mesh) on 4 vCPUs (AMD EPYC).", "Together these used 38 vCPU-hours.", "These runs were for 9 cuts of its faces together."]}}